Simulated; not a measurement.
{"formula": "Ti3CuZn2", "space_group": "P4/mmm", "property": "plasma frequency and Fermi velocity", "method": {"name": "r²SCAN", "program": "The DFT code and BoltzTraP2 26.3.1", "known_error": "In our tests on 28 metals, its plasma frequencies missed the measured ones by 13% in the median and were mostly too high, most of all in the magnets Fe and FeSn, at 1.7 and 2.6 times the measured."}, "notes": ["BoltzTraP2 interpolated the bands from 2028 irreducible k-points. The sums over the Fermi surface are at 300 K, without spin–orbit coupling. The plasma frequency is Drude's, unscreened. All electrons are taken to have one mean free path λ, which isn't calculated. Correlations that make electrons heavier are left out.", "These are the figures of the magnetic order that is given, and can change much with that order.", "The remaining notes are on the crystal's structure and ground state.", "r²SCAN can give a metal moments that are too large, or that the real one lacks, and can choose the wrong order."], "caution": "The crystal's structure or ground state is in some doubt; see the notes after the results.", "values": {"plasma_frequency_eV": 4.47, "rms_fermi_velocity_1e5_m_per_s": 4.51, "resistivity_times_mean_free_path_1e-16_ohm_m2": 11.6, "lowest_plasma_frequency_eV": 3.61, "highest_plasma_frequency_eV": 4.84, "resistivity_times_mean_free_path_along_best_axis_1e-16_ohm_m2": 9.67, "resistivity_times_mean_free_path_along_worst_axis_1e-16_ohm_m2": 19.2}, "structure": {"cell": {"a": 2.805, "c": 11.426}, "sites": [["Ti", "1a", 0, 0, 0], ["Ti", "2g", 0, 0, 0.34], ["Cu", "1d", 0.5, 0.5, 0.5], ["Zn", "2h", 0.5, 0.5, 0.1704]], "relaxed_in": "r²SCAN", "starting_structure": "a calculated one from the Alexandria database"}, "ground_state": {"method": "r²SCAN", "program": "dft", "energy_above_hull_meV_per_atom": 25, "magnetic_order": "antiferromagnetic", "kind_of_order_is_decided_in_this_method": false}, "notes_on_the_results": {"notes": ["The plasma frequency is 4.84 eV in the ab plane and 3.61 along c, with a root mean square of 4.47. On their own k-mesh, these sums have 0.56 states per eV and atom at the Fermi level.", "The resistivity times λ is 9.67 × 10⁻¹⁶ Ω m² in the ab plane and 19.2 along c, with a harmonic mean of 11.6.", "The remaining notes are on the crystal's structure and ground state.", "The magnetic order is undecided, since the lowest states are too close to rank with confidence."]}, "run_times": {"this_property": ["r²SCAN single point with band energies, 12 runs (12 atoms, 648 k-points, spin-polarised): from 20 s (bands at 135 k-points) to 55 s (bands at 676 k-points) on 16 vCPUs (AMD EPYC), summing to 8.3 min.", "BoltzTraP2, band interpolation and Boltzmann transport, 5 runs (12 atoms, 22 bands): from 8 s (64 irreducible k-points) to 43 s (2,028 irreducible k-points) on 4 vCPUs (AMD EPYC), summing to 84 s.", "Together these used 2.3 vCPU-hours."]}}